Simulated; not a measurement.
{"formula": "BaCuB2O5", "space_group": "C2", "property": "relaxed structure and formation energy", "method": {"name": "r²SCAN", "program": "dft", "known_error": "On oxides and halides in our tests, it missed measured formation enthalpies by 0.07 eV per atom and volumes by 1% on average. Its competing phases and elements may have used any of our builds. Put on one zero, their energies agreed within 0.13 meV per atom in nine of ten, but about one magnetic run in fifty ended in another state."}, "notes": ["A learned potential took the relaxation's first steps, and DFT finished it. No distortion of lower symmetry was looked for, except any that an order of spins or orbitals brings, so the crystal may be unstable against one.", "The hull is built from a list of measured and predicted phases of these elements, in the same method. Most of those were relaxed by a learned potential and then loosely by DFT, which in a few left the potential's cell as it was.", "In our tests the cohesive energies of 22 transition metals missed by 0.4 eV per atom on average, and a compound carries its elements' errors in proportion.", "A label such as O1 counts that element's sites, in the structure's order.", "The formation energy is relative to bcc Ba, fcc Cu, α-rhombohedral B and O₂ molecules.", "Our list of phases has no other structure of this formula, so none was compared.", "r²SCAN can choose the wrong magnetic order, or give one to a crystal that really has none."], "caution": "Some of these results are doubtful; see the notes after them.", "structure": {"cell": {"a": 6.471, "b": 9.158, "c": 4.019, "beta": 96.2}, "sites": [["Ba", "2a", 0, 0, 0], ["Cu", "2b", 0, 0.5893, 0.5], ["B", "4c", 0.1796, 0.3042, 0.4052], ["O", "2b", 0, 0.2341, 0.5], ["O", "4c", 0.1865, 0.7243, 0.7557], ["O", "4c", 0.2157, 0.4481, 0.4711]], "relaxed_in": "r²SCAN", "before_relaxation": {"source": "a measured one from the Crystallography Open Database", "space_group": "C2", "cell": {"a": 6.485, "b": 9.165, "c": 3.971, "beta": 96.14}, "sites": [["Ba", "2a", 0, 0, 0], ["Cu", "2b", 0, 0.5898, 0.5], ["B", "4c", 0.1792, 0.3087, 0.4], ["O", "2b", 0, 0.238, 0.5], ["O", "4c", 0.1868, 0.7279, 0.757], ["O", "4c", 0.2137, 0.4529, 0.465]]}}, "values": {"formation_energy_eV_per_atom": -2.406, "energy_above_hull_meV_per_atom": 23, "cohesive_energy_eV_per_atom": 6.02, "band_gap_eV": 1.59, "gap_is_direct": false, "least_direct_gap_eV": 1.92, "density_g_per_cm3": 4.24, "volume_Å3_per_atom": 13.16, "magnetic_order": "ferromagnetic", "kind_of_order_is_decided_in_this_method": false, "net_moment_μB_per_formula_unit": 1.0, "dimensions_of_bonding": 3, "is_polar": true, "nearest_neighbours_Å": {"B–O": 1.35, "Cu–O": 1.92, "Ba–O": 2.7}, "neighbours": {"Ba": "10 O at 2.70 to 3.01 Å", "Cu": "4 O (2 at 1.92 and 2 at 1.94 Å) [CuO₄, with angles of 93, 95, 101 and 144°]", "B": "3 O (1 at 1.35, 1 at 1.36 and 1 at 1.42 Å)", "O1": "2 B at 1.42 Å (126° apart) and 2 Ba at 2.94 Å", "O2": "1 B at 1.35 Å, 1 Cu at 1.94 Å (B–O–Cu 119°) and 2 Ba at 2.98 and 3.01 Å", "O3": "1 B at 1.36 Å, 1 Cu at 1.92 Å (B–O–Cu 124°) and 2 Ba at 2.70 and 2.82 Å"}, "shortest_distances_of_other_pairs_Å": {"Ba–B": 3.3, "Ba–Cu": 3.71}, "lowest_mixture_of_other_formulas": [{"formula": "BaB2O4", "space_group": "P2_1/c", "share_of_atoms": 0.778, "formation_energy_eV_per_atom": -2.903, "structure_is_from": "our own calculations"}, {"formula": "CuO", "space_group": "C2/c", "share_of_atoms": 0.222, "formation_energy_eV_per_atom": -0.771, "structure_is_from": "the Materials Project"}], "energy_above_that_mixture_meV_per_atom": 23}, "measured": ["Measured at an unlisted temperature: a = 6.485 Å, b = 9.165 Å, c = 3.971 Å and β = 96.14° (Smith and Keszler, Journal of Solid State Chemistry, 1997; COD 1510883). The relaxed volume is 0.9% larger. In the measured cell, the relaxed fractional coordinates put every atom within 0.04 Å of its measured place.", "Measured: volume 13.04 Å³/atom (diffraction)."], "notes_on_the_results": {"notes": ["Another state ties with parallel spins, which are shown by convention.", "Through its 10 O, Ba shares faces with 2 Ba, edges with 2 Cu and 4 B, and corners with 4 Ba, 4 Cu and 4 B. Through its 4 O, Cu shares edges with 2 Ba, and corners with 4 Ba and 4 B. Through its 3 O, B shares edges with 2 Ba, and corners with 2 Ba, 2 Cu and 1 B (B–O–B 126°).", "The BaB₂O₄ in the mixture lies 8 meV per atom below a measured form, which is in space group R3c (COD 2015570).", "The relaxed crystal is itself among the listed phases, one from the Materials Project, and the Materials Project or the COD lists a sample in its space group.", "The magnetic order is undecided, since the lowest states are too close to rank with confidence.", "The gap depends on the order: in r²SCAN and on the same k-points, another state, with opposed spins and no net moment, has a gap that is 0.06 eV wider.", "The band gap runs from the top of the valence bands at the zone-boundary point k = (0, 1, 0) in the majority spin to the bottom of the conduction bands at a point near k = (0.26, 0, 0.11) in the other. The least direct gap within one spin lies at Γ. Here k is in the reciprocal axes of the conventional cell.", "Without a U, the gap in r²SCAN of a compound with moments on an open d shell can be several times too narrow."]}, "run_times": {"relaxation_and_ground_state": ["r²SCAN single point, 10 runs: from 10 s (9 atoms, 80 k-points, spin-polarised) to 24 s (18 atoms, 45 k-points, spin-polarised, light settings) on 4 vCPUs, summing to 2.7 min.", "r²SCAN single point, 7 runs (spin-polarised): from 8 s (18 atoms, 40 k-points, light settings) to 19 s (18 atoms, 160 k-points) on 16 vCPUs (AMD EPYC), summing to 95 s.", "r²SCAN relaxation (9 atoms, 80 k-points, spin-polarised, 7 steps): 12 s on 16 vCPUs (AMD EPYC).", "r²SCAN single point with band energies, 3 runs (9 atoms, 320 k-points, spin-polarised): from 13 s (bands at 31 k-points) to 25 s (bands at 173 k-points) on 16 vCPUs (AMD EPYC), summing to 53 s.", "Together these used 53 vCPU-minutes."]}}